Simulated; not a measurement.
{"formula": "Ba3SrTe4", "space_group": "Cmmm", "property": "effective masses", "method": {"name": "r²SCAN+rVV10 without spin–orbit coupling or phonons, as the bare bands' conductivity masses, averaged over each edge's carriers at 300 K", "program": "The DFT code and BoltzTraP2 26.3.1", "known_error": "In our tests against HSE06 with spin–orbit coupling, r²SCAN's mean masses were 8% off for the electrons of 12 semiconductors and 13% off for the holes of nine, which were mostly too light."}, "notes": ["A carrier's mass is the harmonic mean over directions.", "The distance to the next band is the least at one k-point, among the states within 0.1 eV of the edge.", "Spin–orbit coupling on its heavy atoms can change the masses markedly.", "Coordinates of k are in the reciprocal axes of the conventional cell.", "The remaining notes are on the crystal's structure and ground state.", "The gap in r²SCAN+rVV10 is typically 20 to 30% too narrow, by our tests.", "With spin–orbit coupling a gap in r²SCAN+rVV10 is usually too narrow, so it needn't be nearer the real one than the gap without."], "values": {"electron_mass_mₑ": 0.39, "electron_masses_by_direction_mₑ": {"along b": 0.39, "along a": 0.4, "along c": 0.4}, "electron_density_of_states_mass_mₑ": 0.83, "effective_density_of_conduction_states_at_300_K_per_cm3": 1.9e+19, "conduction_bottom_at": "zone-boundary point k = (0, 1, 0.5)", "distance_to_the_next_conduction_band_eV": 0.01, "hole_mass_mₑ": 0.65, "hole_masses_by_direction_mₑ": {"along c": 0.64, "along b": 0.65, "along a": 0.67}, "hole_density_of_states_mass_mₑ": 1.5, "effective_density_of_valence_states_at_300_K_per_cm3": 4.4e+19, "valence_top_at": "Γ", "distance_to_the_next_valence_band_eV": 0.0}, "structure": {"cell": {"a": 9.805, "b": 13.864, "c": 4.901}, "sites": [["Ba", "2a", 0, 0, 0], ["Ba", "4f", 0.25, 0.25, 0.5], ["Sr", "2b", 0.5, 0, 0], ["Te", "4h", 0.2585, 0, 0.5], ["Te", "4i", 0, 0.2543, 0]], "relaxed_in": "r²SCAN+rVV10", "starting_structure": "a calculated one from the Alexandria database"}, "ground_state": {"method": "r²SCAN+rVV10", "program": "dft", "energy_above_hull_meV_per_atom": 9, "magnetic_order": "none"}, "notes_on_the_results": {"notes": ["The conduction band comes within 0.02 eV of its bottom at Γ too.", "Three bands meet at the valence top."]}, "run_times": {"this_property": ["r²SCAN+rVV10 single point with band energies (8 atoms, 32 k-points, bands at 33 k-points): 17 s on 4 vCPUs (AMD EPYC).", "r²SCAN+rVV10 single point with band energies, 5 runs (8 atoms, 32 k-points): from 12 s (bands at 176 k-points) to 18 s (bands at 320 k-points) on 16 vCPUs (AMD EPYC), summing to 72 s.", "BoltzTraP2, band interpolation and Boltzmann transport (8 atoms, 7 bands, 675 irreducible k-points): 17 s on 4 vCPUs (AMD EPYC).", "Together these used 21 vCPU-minutes."]}}